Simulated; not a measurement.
{"formula": "Y8Sb3Te4", "space_group": "C2/m", "property": "plasma frequency and Fermi velocity", "method": {"name": "r²SCAN+rVV10", "program": "The DFT code and BoltzTraP2 26.3.1", "known_error": "In our tests on 28 metals, its plasma frequencies missed the measured ones by 13% in the median and were mostly too high, most of all in the magnets Fe and FeSn, at 1.7 and 2.6 times the measured."}, "notes": ["BoltzTraP2 interpolated the bands from 2431 irreducible k-points. The sums over the Fermi surface are at 300 K, without spin–orbit coupling. The plasma frequency is Drude's, unscreened. All electrons are taken to have one mean free path λ, which isn't calculated. Correlations that make electrons heavier are left out."], "values": {"plasma_frequency_eV": 2.78, "rms_fermi_velocity_1e5_m_per_s": 4.51, "resistivity_times_mean_free_path_1e-16_ohm_m2": 31.4, "lowest_plasma_frequency_eV": 2.52, "highest_plasma_frequency_eV": 3.04, "resistivity_times_mean_free_path_along_best_axis_1e-16_ohm_m2": 26.7, "resistivity_times_mean_free_path_along_worst_axis_1e-16_ohm_m2": 38.5}, "structure": {"cell": {"a": 12.174, "b": 12.194, "c": 8.604, "beta": 134.84}, "sites": [["Y", "4g", 0, 0.2463, 0], ["Y", "4h", 0, 0.2443, 0.5], ["Y", "4i", 0.2397, 0, 0.495], ["Y", "4i", 0.2436, 0, 0.9928], ["Sb", "2a", 0, 0, 0], ["Sb", "4f", 0.25, 0.25, 0.5], ["Te", "2b", 0, 0.5, 0], ["Te", "2d", 0, 0.5, 0.5], ["Te", "4e", 0.25, 0.25, 0]], "relaxed_in": "r²SCAN+rVV10", "starting_structure": "a calculated one from the Alexandria database"}, "ground_state": {"method": "r²SCAN+rVV10", "program": "dft", "energy_above_hull_meV_per_atom": 71, "magnetic_order": "none"}, "notes_on_the_results": {"notes": ["The plasma frequency is 3.04 eV at 3° from a, 2.75 along b and 2.52 at 3° from the normal to the ab plane, with a root mean square of 2.78. On their own k-mesh, these sums have 0.44 states per eV and atom at the Fermi level.", "The resistivity times λ is 26.7 × 10⁻¹⁶ Ω m² at 2° from a, 31.2 along b and 38.5 at 2° from the normal to the ab plane, with a harmonic mean of 31.4."]}, "run_times": {"this_property": ["r²SCAN+rVV10 single point with band energies, 10 runs (15 atoms, 5×5×5 k-mesh): from 17 s (bands at 60 k-points) to 98 s (bands at 366 k-points) on 16 vCPUs, summing to 9.3 min.", "BoltzTraP2, band interpolation and Boltzmann transport, 5 runs (15 atoms, 6 bands): from 4 s (60 irreducible k-points) to 34 s (2,431 irreducible k-points) on 4 vCPUs (AMD EPYC), summing to 55 s.", "Together these used 2.5 vCPU-hours."]}}